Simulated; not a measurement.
{"formula": "CsGeCl3", "space_group": "R3m", "property": "relaxed structure and ground state", "method": {"name": "BEEF-vdW", "program": "VASP 6.6.1", "in_general": "The crystal is relaxed with density functional theory in VASP, a plane-wave PAW code, using BEEF-vdW, a nonlocal van der Waals functional that was trained on molecules, solids and surfaces, with spin. DFT starts from a learned potential's guess (PET-MAD or PET-OMat) where that lies near the starting structure, and from the starting structure too where the guess goes far. A few collinear magnetic orders are tried wherever a moment survives, and the relaxation keeps the starting symmetry unless such an order lowers it. All this is at 0 K, for perfectly ordered crystals, without zero-point energy, spin–orbit coupling or a Hubbard U. VASP gives the energies, forces and stresses, and our own optimiser moves the atoms and the cell, with the stress corrected for the finite cutoff."}, "structure": {"cell": {"a": 7.85, "c": 9.97}, "sites": [["Cs", "3a", 0, 0, 0], ["Ge", "3a", 0, 0, 0.4804], ["Cl", "9b", 0.1519, 0.8481, 0.3547]], "relaxed_in": "BEEF-vdW", "starting_structure": "a calculated one from the Materials Project", "before_relaxation": {"space_group": "R3m", "cell": {"a": 7.694, "c": 9.535}, "sites": [["Cs", "3a", 0, 0, 0], ["Ge", "3a", 0, 0, 0.4829], ["Cl", "9b", 0.1506, 0.8494, 0.351]]}}, "values": {"volume_Å3_per_atom": 35.47, "density_g_per_cm3": 2.92, "formation_energy_eV_per_atom": -1.534, "band_gap_eV": 2.44, "least_direct_gap_eV": 2.44, "magnetic_order": "none"}, "notes_on_the_results": {"notes": ["Relaxed CsGeCl₃: space group R3m, 5 atoms in the primitive cell, 35.47 Å³ per atom, 2.92 g/cm³", "Neighbours: Cs has 12 Cl (6 at 3.94, 3 at 3.97 and 3 at 4.10 Å) [CsCl₁₂ cuboctahedron]. Ge has 3 Cl at 2.42 Å [GeCl₃ trigonal pyramid]. Cl has 1 Ge at 2.42 Å and 4 Cs (2 at 3.94, 1 at 3.97 and 1 at 4.10 Å).", "Formation energy: −1.534 eV per atom, from bcc Cs (space group Im-3m), Ge (space group Fd-3m) and Cl₂ molecules.", "Magnetism: no moments survive from a start with parallel spins.", "Band gap (BEEF-vdW): 2.44 eV, direct, at the zone-boundary point k = (0, 0, 1.5). Here k is in the reciprocal axes of the conventional cell."]}, "run_times": {"this_calculation": ["VASP, BEEF-vdW single point (5 atoms, 32 k-points, spin-polarised, light settings): 31 s on 16 vCPUs (AMD EPYC).", "The learned potential PET-OMat, finite-difference Hessian to precondition DFT's relaxation, 2 runs (5 atoms): 7 to 9 s each on 4 vCPUs (Intel Xeon).", "VASP, BEEF-vdW relaxation, 2 runs (5 atoms): 50 s (32 k-points, 4 steps) and 55 s (108 k-points, 3 steps) on 16 vCPUs.", "VASP, BEEF-vdW single point with band energies (5 atoms, 54 k-points, bands at 87 k-points): 40 s on 16 vCPUs (Intel Xeon).", "Together these used 48 vCPU-minutes."]}}